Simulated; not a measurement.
{"formula": "La5Ge2C2", "space_group": "Pbam", "property": "magnetic moments under pressure", "method": {"name": "r²SCAN, from cells of slightly less and more volume with the shape and atoms relaxed, at 0 K", "program": "dft", "known_error": "In our tests of r²SCAN on three strongly magnetic metals, the net moment's fall with pressure was within 12% of the measured one in two of them, but three times too small in YFe₂, and in 29 crystals whose d ln m/d ln V was 1 or more, another meta-GGA found no magnetic order in half, and typically differed by a factor of two in the rest."}, "notes": ["The remaining notes are on the crystal's structure and ground state.", "r²SCAN can give a metal moments that are too large, or that the real one lacks, and can choose the wrong order."], "caution": "The crystal's structure or ground state is in some doubt; see the notes after the results.", "values": {"log_moment_slope_with_log_volume": 0.69, "hydrostatic_bulk_modulus_GPa": 57.1}, "structure": {"cell": {"a": 8.242, "b": 12.995, "c": 4.321}, "sites": [["La", "2a", 0, 0, 0], ["La", "4g", 0.1768, 0.289, 0], ["La", "4h", 0.1648, 0.5623, 0.5], ["Ge", "4h", 0.0417, 0.8281, 0.5], ["C", "4g", 0.0422, 0.4542, 0]], "relaxed_in": "r²SCAN", "starting_structure": "a measured one from the Crystallography Open Database"}, "ground_state": {"method": "r²SCAN", "program": "dft", "energy_above_hull_meV_per_atom": 0, "magnetic_order": "antiferromagnetic"}, "notes_on_the_results": {"notes": ["With 2% less and more volume (steps of 0.02 in ln V), and the shape and atoms relaxed, in the same magnetic order, the pressure changes by +1.19 and −1.10 GPa, which is a bulk modulus of 57.1 GPa. Each 1% of volume changes a by 0.47%, b by 0.34% and c by 0.19%.", "The integral of the spin density's size, which is 0.11 μB per atom, changes by −1.23% when squeezed and by +1.53% when stretched, so d ln m/d ln V is 0.69.", "The remaining notes are on the crystal's structure and ground state.", "Its volume ends 6% smaller and its cell's a ends 7% shorter than in the measured structure from which it began, which is beyond the usual error."]}, "run_times": {"this_property": ["r²SCAN relaxation in a fixed cell, 6 runs (18 atoms, 210 k-points, spin-polarised): from 84 s (2 steps) to 3.1 min (5 steps) on 16 vCPUs (AMD EPYC), summing to 15 min."]}}